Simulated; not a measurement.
{"material": "amorphous Sb₂₈Te₇₂", "family": "selector and phase-change alloys", "design": {"base": "Te", "second": "Sb", "second_percent": 28, "third": null, "third_percent": 0, "fourth": null, "fourth_percent": 0}, "nominal_atomic_percent": {"Sb": 28.0, "Te": 72.0}, "method": "A learned potential (a NEP) cooled 6 melts of about 100 atoms (starting temperature 1200 K) at 0.7 to 2.1 K/ps, under 0.3 GPa, and another, PET-MAD, annealed them. r²SCAN+rVV10 then relaxed each glass's atoms and volume at 0 K. The melts were cooled under a load, which was chosen to bring six trial glasses near their measured densities. So fast a quench leaves more disorder than a real glass has, and the composition may really crystallise or unmix. The cells were relaxed in r²SCAN+rVV10 at one k-point, without spin, first by VASP and then more tightly by our DFT code, which moved a cell's atoms by up to 1.40 Å. The density, the neighbours, the spectrum and HSE06's levels are our DFT code's, of the cells as it left them. The moduli, the formation energy and any dielectric constant are VASP's, of the cells as VASP had left them. A cell counts as relaxed if no force is over 0.15 eV/Å. A learned potential proposes how the ions follow a strain or a field, and directions in which it slides are pinned. That can leave one cell's modulus a fifth too high. The moduli are Voigt's averages, an upper bound. Neighbours are counted within 0.4 Å of the sum of their covalent radii but not across four-membered rings, and their means are over the atoms. The mean bond length averages each kind of bond's median. The formation energy is from the elements' crystals and molecules, whose runs had their own cutoff and k-meshes, with no correction. The electrons' responses are plain r²SCAN's. The spectrum is our DFT code's, of independent electrons on a 2×2×2 mesh, with the empty bands raised by HSE06's shift. Tauc's line is fitted where α is 100,000 to 400,000 per cm. The index is at 1550 nm, from that spectrum alone. The index leaves out the defects' absorption, below the Tauc gap or under 0.25 eV in r²SCAN. A nearly gapless cell's index can be a fifth from the others'. The gap between a cell's HSE06 levels is left out where its gap at Γ in r²SCAN+rVV10 is under 0.25 eV, as such a cell may have a lower state with spin.", "check_against_measurements": {"summary": "Against measurements on chalcogenide films and glasses, this method's mean error, and its root-mean-square error in a change, were: density 3% low and 4% (32 cases, and 1 with no value); Young's modulus 14% low and 20% (32 cases); index 7% high and 11% (18 cases); dielectric constant κ 4% high and 24% (8 cases, and 2 with no value); Tauc gap 22% low and 29% (27 cases). Over amorphous materials of all sorts, they were 1% high and 2% for 50 bond lengths, and 1% high and 13% for 53 coordination numbers. Between like materials the Tauc gap did no better than predicting no change. There were too few cases to judge dielectric constant κ. No formation energy or thermal conductivity was compared. The check didn't have our DFT code's relaxation, spectra and levels, so the errors with those are untested.", "properties": {"density": {"bar": "met", "least_change_taken_as_resolved": "10%"}, "Young's modulus": {"bar": "missed, with an error in a change of 20%, against a bar of 13% and 44% for predicting no change", "least_change_taken_as_resolved": "22%"}, "refractive index": {"bar": "missed, with an error in a change of 11%, against a bar of 3.5% and 22% for predicting no change", "least_change_taken_as_resolved": "13%"}, "mean bond length": {"bar": "missed, with an error in a change of 2.7% among films, against a bar of 2% and 22% for predicting no change", "least_change_taken_as_resolved": "4%"}, "mean coordination number": {"bar": "missed, with an error in a change of 13% (15% among films), against a bar of 10% and 69% for predicting no change", "least_change_taken_as_resolved": "17%"}}, "failed": {"Tauc gap, between like materials": "an error in a change of 29%, against a bar of 9% and 24% for predicting no change"}}, "caution": "Some of these results are doubtful; see the notes after them.", "density_g_per_cm3": {"mean": 5.847, "standard_error": 0.024, "cells": 5}, "youngs_modulus_gpa": null, "refractive_index": null, "tauc_gap_ev": {"mean": 0.641, "standard_error": 0.044, "cells": 5}, "mean_coordination": {"mean": 2.608, "standard_error": 0.039, "cells": 5}, "mean_bond_length_angstrom": {"mean": 2.882, "standard_error": 0.006, "cells": 5}, "formation_energy_ev_per_atom": {"mean": 0.033, "standard_error": 0.002, "cells": 5}, "reuss_lower_bound_on_youngs_modulus_gpa": null, "neighbours": {"Sb": {"Te": {"number": 3.436, "median_distance_angstrom": 2.899}}, "Te": {"Sb": {"number": 1.336, "median_distance_angstrom": 2.899}, "Te": {"number": 0.944, "median_distance_angstrom": 2.833}}}, "spectrum": {"note": "Near and below the gap it includes the defect states that so fast a quench leaves. There one cell's transition can dominate, and so coarse a mesh can exaggerate it.", "photon_energy_ev": [0.1, 0.6, 1.1, 1.6, 2.1, 2.6, 3.1, 3.6], "epsilon_2": [0.0, 8.679, 9.233, 17.792, 23.352, 23.094, 18.956, 14.593]}, "each_cells_hse06_gap_between_levels_at_gamma_ev": null, "hse06_shift_of_the_spectrum_ev": 0.244, "each_cells_refractive_index": null, "notes_on_the_results": {"why_null": "Values of each_cells_hse06_gap_between_levels_at_gamma_ev, youngs_modulus_gpa, reuss_lower_bound_on_youngs_modulus_gpa, refractive_index and each_cells_refractive_index that aren't known to be sound are left out.", "remarks": ["2 of the 6 melts showed Bragg peaks at first, and ended amorphous only when cooled again, faster.", "1 of the 6 melts ended with crystallites or stacked layers, and is left out.", "Cell 1 gave no response to a field. As VASP had left it, its gap in r²SCAN is under 0.25 eV, which is too narrow for a finite field.", "Cell 2 gave no response to a field. As VASP had left it, its gap in r²SCAN is under 0.25 eV, which is too narrow for a finite field.", "Cell 3 gave no response to a field. As VASP had left it, its gap in r²SCAN is under 0.25 eV, which is too narrow for a finite field.", "Cell 4 gave no response to a field. As VASP had left it, its gap in r²SCAN is under 0.25 eV, which is too narrow for a finite field.", "HSE06's highest filled and lowest empty levels at Γ may be a defect's.", "HSE06's shift is how much further apart it puts the six levels on each side of the gap, on average, than r²SCAN does.", "Tauc's line is fitted to the cells' mean r²SCAN spectrum of independent electrons, raised by HSE06's shift, where α is 100,000 to 400,000 cm⁻¹.", "The cells that have a spectrum have a mean density of 5.847 g/cm³."]}, "run_times": ["melt and quench on a learned NEP in LAMMPS, and an anneal on PET-MAD-S 1.6, 6 runs (100 atoms): 712 to 1,167 s each on 4 vCPUs (AMD EPYC, Intel Xeon).", "r²SCAN+rVV10 relaxation in our DFT code, 5 runs (100 atoms): 83 to 278 s each on 8 vCPUs (AMD EPYC, Intel Xeon).", "r²SCAN optical spectrum and HSE06 levels in our DFT code, 5 runs (100 atoms): 151 to 214 s each on 16 vCPUs (AMD EPYC, Intel Xeon)."]}